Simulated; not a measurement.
{"formula": "C13H10BrN3O3", "space_group": "P-1", "property": "band gap", "method": {"name": "HSE06, without phonons or spin–orbit coupling, but for the values that name the coupling", "program": "dft", "known_error": ""}, "notes": ["HSE06's band edges were sought on its k-mesh, at points where the ground state's bands lie at or near their edges, and where its own levels pointed to a narrower gap. So a place that symmetry doesn't fix is usually taken from those bands, and is only rough.", "Coordinates of k are in the reciprocal axes of the conventional cell."], "structure": {"cell": {"a": 5.935, "b": 7.117, "c": 15.697, "alpha": 78.83, "beta": 80.92, "gamma": 65.12}, "sites": [["C", "2i", 0.0089, 0.2796, 0.455], ["C", "2i", 0.0089, 0.2105, 0.8795], ["C", "2i", 0.0444, 0.789, 0.4514], ["C", "2i", 0.0895, 0.0648, 0.6928], ["C", "2i", 0.1197, 0.4739, 0.8106], ["C", "2i", 0.1458, 0.1158, 0.6049], ["C", "2i", 0.1569, 0.8937, 0.2746], ["C", "2i", 0.2204, 0.9543, 0.1808], ["C", "2i", 0.2391, 0.3049, 0.9523], ["C", "2i", 0.2429, 0.4556, 0.8819], ["C", "2i", 0.2897, 0.7541, 0.4195], ["C", "2i", 0.3142, 0.3233, 0.3472], ["C", "2i", 0.3453, 0.8077, 0.3314], ["H", "2i", 0.128, 1.0023, 0.0565], ["H", "2i", 0.1152, 0.5875, 0.7528], ["H", "2i", 0.1815, 0.4797, 0.3248], ["H", "2i", 0.2368, -0.0073, 0.7365], ["H", "2i", 0.3368, 0.0823, 0.5792], ["H", "2i", 0.318, 0.2145, 0.306], ["H", "2i", 0.3315, 0.2797, 1.0105], ["H", "2i", 0.436, 0.6817, 0.4637], ["H", "2i", 0.4985, 0.3207, 0.3473], ["H", "2i", 0.5361, 0.7777, 0.3061], ["O", "2i", 0.1442, 0.649, 0.5986], ["O", "2i", 0.246, 0.2575, 0.4366], ["O", "2i", 0.3587, 0.0475, 0.159], ["N", "2i", 0.0019, 0.3521, 0.8097], ["N", "2i", 0.1156, 0.917, 0.1172], ["N", "2i", 0.122, 0.1818, 0.9513], ["Br", "2i", 0.4087, 0.6314, 0.88]], "relaxed_in": "r²SCAN+rVV10", "starting_structure": "a measured one from the Crystallography Open Database"}, "values": {"band_gap_eV": 3.63, "gap_type": "indirect", "valence_top_at": "zone-boundary point k = (0, 0.5, 0.5)", "conduction_bottom_at": "near k = (0.05, 0.13, 0.17)", "least_direct_gap_eV": 3.72, "least_direct_gap_at": "near k = (0.03, 0.39, 0.2)", "band_gap_with_spin_orbit_eV": 3.62}, "ground_state": {"method": "r²SCAN+rVV10", "program": "dft", "energy_above_hull_meV_per_atom": 274, "band_gap_eV": 2.88, "magnetic_order": "none"}, "notes_on_the_results": {"notes": ["The gap with spin–orbit coupling is HSE06's, less the 0.01 eV that the coupling takes from the gap in r²SCAN on this structure.", "The remaining notes are on the crystal's structure and ground state.", "Its volume ends 7% smaller than in the measured structure from which it began. The calculation leaves out thermal and zero-point expansion."]}, "run_times": {"this_property": ["HSE06 single point with band energies (60 atoms, 24 k-points, bands at 6 k-points): 31 s on 32 vCPUs (AMD EPYC).", "r²SCAN single point, 2 runs (60 atoms): 10 s (24 k-points) and 41 s (84 k-points) on 16 vCPUs (Intel Xeon).", "r²SCAN single point with band energies, 4 runs (60 atoms, 24 k-points): from 10 s (bands at 15 k-points) to 45 s (bands at 30 k-points) on 16 vCPUs, summing to 1.8 min.", "r²SCAN+SOC single point with band energies (60 atoms, 24 k-points, with a search for the band edges over many further k-points): 79 s on 16 vCPUs (Intel Xeon).", "Together these used 80 vCPU-minutes.", "Of these, the runs added for a study of the band edges with spin–orbit coupling (methods run: r²SCAN, r²SCAN+SOC) used 63 vCPU-minutes.", "A calculation may also rest on runs that weren't added for it."]}}